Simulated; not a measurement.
{"fragment": "SiI3CH2CHCH2", "formula": "SiC3H5I3", "face": "PtSi(011)", "about": "Part of a network of reactions for the thermal atomic layer deposition of PtSi on itself. The slab was cut from the crystal at rev-vdW-DF2's lattice (a = 5.657, b = 3.626, c = 5.967 Å), and is 8.2 Å thick, with its lowest 50% of atoms held and Si outermost. In rev-vdW-DF2 it had the lowest surface energy of 37 endings of 9 low-index faces that aren't polar, each in its smallest cell, at chemical potentials midway between those of the film's equilibria with its two neighbouring solids. In rev-vdW-DF2's tests of this slab with Cl, CO and an adatom, a finer k-mesh than the energies' moved an energy of adsorption by up to 0.02 eV (1.4%), and more held layers by 0.11 eV (9.7%), where the percentages are of those energies' mean size.", "method": "Plane-wave PAW DFT. rev-vdW-DF2 made the structures and vibrations, from starts that learned potentials proposed, and r²SCAN+rVV10, optB88-vdW and RPBE are single points on those structures. optB88-vdW is close kin to rev-vdW-DF2, so their agreement shows little, and RPBE has no dispersion, so it binds large fragments too weakly. A star marks what is adsorbed. Each fragment is alone in its cell on a clean face, where a film that grows is crowded and rough. Energies are electronic, with no zero-point energy unless they say so. The slab is Pt48Si48, with its lowest 48 atoms held, in a cell of 1.58 nm² by 27.5 Å, with a dipole correction. Its k-mesh is 2×2 shifted for structures and 2×2 shifted for energies, which are extrapolated from a Gaussian smearing of 0.2 eV. Each energy had a search for lower electronic states. rev-vdW-DF2's also tested for a magnet, and the other methods have spin only where it found one. Free molecules and solids were relaxed in rev-vdW-DF2 too, in cells and meshes of their own, and each method has one cutoff for them and the slab. Atoms count as bonded within 1.22 times the sum of their covalent radii plus 0.1 Å, and hollows of different stacking aren't told apart. Wavenumbers are with the slab held still, so by the reduced mass the stretch of a bond to one of its atoms is too low, by up to about half where that atom is much the lighter.", "search": "The learned potential PET-MAD relaxed 112 starts, which were made by bringing the free molecule down onto the face, so a form that lies behind a barrier isn't among them. It then tried 96 changes to the lowest. Another learned potential relaxed 144 more starts. DFT relaxed 5 of the proposed structures.", "known_errors": ["Against 9 binding energies of H, O and small molecules on Ru, Rh and Ir, derived from measurements, the mean absolute error was 0.33 eV (29% of the mean size) in rev-vdW-DF2, 0.49 (43%) in r²SCAN+rVV10, 0.33 (29%) in optB88-vdW and 0.29 (25%) in RPBE. In rev-vdW-DF2, all of them were too strong. RPBE's error is mostly that of NH₃ and two alkanes, which it binds too weakly or not at all. In rev-vdW-DF2, 7 differences between them of over 0.2 eV (0.61 on average) were 25% off, and 100% had the right sign. So rev-vdW-DF2 missed our pass mark (0.2 eV and 25%, with differences under 50% off and 85% right in sign). Trends between faces are barely tested. No measured case had a halogen, a precursor or a large ligand, or was on Mo or a compound.", "A random 75 early fragments were searched again, about three times as hard and from another seed. In rev-vdW-DF2 that found a state over 0.1 eV lower (3% of a mean formation energy) in 6 of them, by at most 0.8 eV. The larger ones among them had had about 50 to 65 starts on PET-MAD, where later ones have 112."], "adsorption_energy_eV": {"reaction": "SiI3CH2CHCH2(g) → SiI3CH2CHCH2*", "rev-vdW-DF2": -2.03, "r²SCAN+rVV10": -2.38, "optB88-vdW": -2.08, "RPBE": -0.56, "range": "1.82 eV, 103% of their mean size (0.35 eV without RPBE)", "signs": "agree"}, "formation_energy_eV": {"reaction": "3 CH4(g) + SiH4(g) + 3 HI(g) → SiI3CH2CHCH2* + 7 H2(g)", "rev-vdW-DF2": -1.22, "r²SCAN+rVV10": -1.31, "optB88-vdW": -1.37, "RPBE": 0.92, "range": "2.29 eV, 190% of their mean size (0.15 eV without RPBE)", "signs": "differ, but only by RPBE's"}, "desorption": {"about": "Whole, by detailed balance with an ideal gas, assuming that every collision sticks with no barrier, on 15 sites a nm². It may react sooner. The adsorbate's atoms vibrate harmonically on a rigid slab, with imaginary modes and those under 50 cm⁻¹ raised to that, which understates the entropy of what is loosely bound.", "°C": [200, 300, 400], "rev-vdW-DF2_zero_point_change_on_adsorbing_eV": 0.03, "free_energy_of_adsorption_at_10_Pa_eV": {"rev-vdW-DF2": [-0.42, -0.08, 0.24], "r²SCAN+rVV10": [-0.77, -0.44, -0.11], "optB88-vdW": [-0.47, -0.14, 0.19]}, "log10_rate_constant_per_s": {"rev-vdW-DF2": [-0.8, 2.8, 5.3], "r²SCAN+rVV10": [-4.6, -0.3, 2.7], "optB88-vdW": [-1.4, 2.3, 4.9], "range": [3.8, 3.1, 2.6]}, "unbound_at_this_structure_or_too_weakly_bound_for_a_rate_in": ["RPBE"]}, "in_rev-vdW-DF2": {"bonded": "C to 1 Si (×2); I to 1 Pt", "bonds_to_the_slab_Å": {"C1–Si(s)": [1.94], "C4–Si(s)": [1.97], "I10–Pt(s)": [3.21]}, "own_bonds_Å": {"C1–C4": 1.57, "C4–C6": 1.54, "C6–Si9": 1.87, "Si9–I10": 2.49, "Si9–I11": 2.46, "Si9–I12": 2.46}, "bader_charge_e": -1.04, "bader_charges_e": {"C1": -0.62, "C4": -0.55, "C6": -0.71, "Si9": 1.97, "I10": -0.37, "I11": -0.46, "I12": -0.44}, "work_function_eV": {"clean": 5.07, "with_it": 4.62}, "d_band_centre_of_the_bonded_atoms_when_clean_eV": -3.52, "largest_move_of_a_slab_atom_Å": 0.23, "wavenumbers_cm-1": "15 17 20 38 42 48 72 79 109 156 218 251 290 358 388 417 470 588 666 728 739 855 972 1006 1082 1108 1166 1169 1265 1379 1385 2883 2904 2927 2932 2984", "poses_and_their_eV_above_it_on_the_structures_mesh": [["C to 1 Si (×2); I to 1 Pt", 0.0], ["C to 1 Si (×2); I to 1 Si", 0.0], ["C to 1 Si (×2)", 0.06]], "structure_Å": "C1 0.00 0.00 1.71; H2 0.70 0.37 2.48; H3 -0.99 0.42 1.94; C4 -0.05 -1.57 1.77; H5 -0.86 -1.84 2.48; C6 1.29 -2.17 2.23; H7 1.96 -2.40 1.38; H8 1.85 -1.44 2.85; Si9 1.20 -3.70 3.30; I10 -0.37 -5.36 2.30; I11 0.34 -3.11 5.53; I12 3.44 -4.71 3.46; Si(s) 0.51 0.69 -0.04; Si(s) -0.60 -2.26 0.00; Pt(s) -0.84 -4.68 -0.81"}, "run_times": ["a search for a fragment's poses with the learned potential PET-MAD (108 atoms): 837 s on 16 vCPUs (AMD EPYC).", "relaxations with a learned potential, and not DFT (108 atoms): 9 s on one shared H100.", "rev-vdW-DF2 relaxation of a slab, 6 runs (96 to 108 atoms): 43 to 380 s each on 16 vCPUs (AMD EPYC, Intel Xeon).", "rev-vdW-DF2 single point on a slab, with a search for lower electronic states, 4 runs (96 to 108 atoms): 36 to 480 s each on 16 vCPUs (AMD EPYC, Intel Xeon).", "r²SCAN+rVV10 single point on a slab, with a search for lower electronic states, 2 runs (96 to 108 atoms): 139 to 182 s each on 16 vCPUs (AMD EPYC).", "optB88-vdW single point on a slab, with a search for lower electronic states, 2 runs (96 to 108 atoms): 39 to 53 s each on 16 vCPUs (AMD EPYC).", "RPBE single point on a slab, with a search for lower electronic states, 2 runs (96 to 108 atoms): 25 to 70 s each on 16 vCPUs (AMD EPYC, Intel Xeon).", "rev-vdW-DF2 force constants of an adsorbate by finite differences in the DFT code, 2 runs (108 atoms): 871 to 1,039 s each on 16 vCPUs (AMD EPYC)."]}